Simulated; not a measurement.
{"formula": "La3PtO7", "space_group": "Cmcm", "property": "orbital make-up of the electronic states", "method": {"name": "r²SCAN, with Löwdin's projections of the states", "program": "our DFT code", "known_error": "In our tests on 61 crystals, our DFT code and VASP agreed within 0.05 eV on a centre and 1 point on a share nine times in ten, but another choice of orbitals often changes a share by 10 to 60% of itself, and typically moves a centre by 0.1 eV, or by 0.3 for an early metal's d and 0.7 for a metal's p."}, "notes": ["Our DFT code projects the states on free atoms' orbitals, made orthogonal by Löwdin's method, and our own script averages over energy, so counts and shares are approximate.", "A shell's centre is the mean energy of the middle 80% of its filled states, over all its element's atoms, and its marks are the means around their 10% and 90% points. Its count includes its share of the bonds, so a formally empty shell has one too.", "What a shell has below the lowest energy that is counted, as in the 2s bands of N, O and F, is left out, so its count can be short.", "Energies are from the Fermi level, and states are counted down to −12 eV. A shell may have gaps between its marks, so its centre is a mean and needn't be a level. Weight in a distant band can pull a mark far out, and the centre too.", "Densities of states are of both spins, and are converged to about 5%, except beside narrow peaks and in dips. Those at the Fermi level are averaged over about 0.1 eV, so beside a steep edge they take in its tail.", "The rest of the states lies in shells that aren't named, such as most elements' outer s, or in no orbital, as between the atoms. Most metals' empty p shells aren't projected on, so their neighbours' counts and shares take in part of that weight.", "The d shell of La is wide enough to take in part of the neighbours' states, so its weight in the filled states and at the Fermi level can be too high.", "The f shell of La is empty in the free atom, so its count is mixed in from other states, and its weight in the filled states and at the Fermi level depends much on the projection.", "These states are calculated without spin–orbit coupling, which would split Pt 5d.", "The remaining notes are on the crystal's structure and ground state.", "Without a U, r²SCAN can turn an insulating oxide or halide with moments into a metal.", "The magnetic orders were compared without spin–orbit coupling, which is strong on Pt, and can change which is lowest.", "r²SCAN can give a metal moments that are too large, or that the real one lacks, and can choose the wrong order."], "values": {"filled_shells": {"La 5d": {"electrons_per_atom": 1.1, "centre_eV": -2.54, "lower_mark_eV": -4.7, "upper_mark_eV": -1.0}, "La 4f": {"electrons_per_atom": 0.2, "centre_eV": -1.58, "lower_mark_eV": -3.3, "upper_mark_eV": -0.6}, "Pt 5d": {"electrons_per_atom": 7.4, "centre_eV": -4.25, "lower_mark_eV": -6.2, "upper_mark_eV": -0.4}, "O 2p": {"electrons_per_atom": 4.7, "centre_eV": -2.27, "lower_mark_eV": -5.2, "upper_mark_eV": -0.7}}, "states_at_the_fermi_level_per_eV_per_atom": 0.4, "mean_states_per_eV_per_atom_in_ranges_from_the_fermi_level": {"−1.5 to 0 eV": 0.83, "−0.3 to 0 eV": 0.5, "0 to 0.3 eV": 0.29, "0 to 1.5 eV": 0.061}, "shares_at_the_fermi_level_percent": {"O 2p": 59, "Pt 5d": 32, "La 5d": 4, "La 4f": 1, "the rest": 4}, "states_at_the_fermi_level_per_eV_per_atom_of_its_element": {"La 5d": 0.052, "La 4f": 0.02, "Pt 5d": 1.43, "O 2p": 0.37}}, "structure": {"cell": {"a": 11.251, "b": 7.487, "c": 7.594}, "sites": [["La", "4a", 0, 0, 0], ["La", "8g", 0.2216, 0.3144, 0.25], ["Pt", "4b", 0, 0.5, 0], ["O", "4c", 0, 0.4078, 0.25], ["O", "8g", 0.1305, 0.0314, 0.25], ["O", "16h", 0.1253, 0.3164, 0.5422]], "relaxed_in": "r²SCAN", "starting_structure": "a calculated one from the Alexandria database"}, "ground_state": {"method": "r²SCAN", "program": "our DFT code", "energy_above_hull_meV_per_atom": 27, "magnetic_order": "ferromagnetic"}, "notes_on_the_results": {"notes": ["Within 1.5 eV of the Fermi level the density of states, per eV and atom and averaged over about 0.1 eV, is highest (1.26) at −1.15 eV. Unaveraged, it is under 0.002, as in a gap or a very light band, from about +0.38 to +1.58 eV.", "The remaining notes are on the crystal's structure and ground state.", "The ground state's Fermi level lies about 0.4 eV below a gap of about 1.2 eV, with 2 holes between them for every 22 atoms.", "Spin–orbit coupling takes the ground state's density of states at the Fermi level from 0.40 to 0.52 per eV per atom.", "Spin–orbit coupling takes the ground state's largest spin moment from 0.30 to 0.16 μB."]}, "run_times": {"this_property": ["Our DFT code, r²SCAN single point with density of states (22 atoms, 180 k-points, 1,089-point k-mesh for the density of states, spin-polarised): 2.2 min on 16 vCPUs (AMD EPYC)."]}}